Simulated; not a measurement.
{"formula": "Pd2OF3", "space_group": "Pm", "property": "altermagnetism and spin splitting", "method": {"name": "r²SCAN", "program": "dft", "known_error": "Its classing of a given order agreed with a second analysis for all 137 antiferromagnets in our tests, so it is as sure as the calculated order and structure."}, "notes": ["These values belong to the calculated collinear order, which may well not be the real one, and another order would have others.", "The remaining notes are on the crystal's structure and ground state.", "Without a U, r²SCAN can turn an insulating oxide or halide with moments into a metal.", "r²SCAN can give a metal moments that are too large, or that the real one lacks, and can choose the wrong order."], "values": {"is_altermagnet": false, "largest_spin_moment_within_a_sphere_μB": 1.06}, "structure": {"cell": {"a": 4.905, "b": 3.14, "c": 5.038, "beta": 95.04}, "sites": [["Pd", "1a", 0, 0, 0], ["Pd", "1b", 0.4685, 0.5, 0.4703], ["O", "1a", 0.2393, 0, 0.3447], ["F", "1a", 0.713, 0, 0.6449], ["F", "1b", 0.2241, 0.5, 0.8239], ["F", "1b", 0.7553, 0.5, 0.1593]], "relaxed_in": "r²SCAN", "starting_structure": "a calculated one from the Open Quantum Materials Database"}, "ground_state": {"method": "r²SCAN", "program": "dft", "energy_above_hull_meV_per_atom": 72, "magnetic_order": "antiferromagnetic"}, "notes_on_the_results": {"notes": ["In the calculated order, spins are parallel out to 3.89 Å, and opposed in all of the Pd1–Pd2 pairs at 3.99 Å and in all of the Pd1–Pd1 pairs at 4.91 Å. An element's sites are numbered as they come in the structure. The real crystal's pattern can be another.", "It isn't an altermagnet, since a translation takes one spin's atoms to the other's, which makes the two spins' bands the same at every k-point. None of the orders that were searched is one."]}}